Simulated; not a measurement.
{"title": "A matched pair for the selective deposition of TaN: Ta(NMe₂)₅, with BuSH as the inhibitor, on Ru(0001) and on SiO₂", "precursor": "Ta(NMe₂)₅ [pentakis(dimethylamido)tantalum]", "inhibitor": "BuSH [butanethiol]", "co-reactant": "NH₃ [ammonia]", "series": ["Selective deposition: each precursor, after BuSH [butanethiol], on two surfaces. The first is bare Ru(0001), and the second is amorphous SiO₂ with 4.1 OH per nm²", "Selective deposition: Ta(NMe₂)₅ [pentakis(dimethylamido)tantalum], after each inhibitor, on two surfaces. The first is bare Ru(0001), and the second is amorphous SiO₂ with 4.1 OH per nm²"], "method": "Plane-wave PAW DFT, on periodic slabs. Learned potentials quenched any glass and proposed the poses and paths, and r²SCAN+rVV10 refined the lowest, so it gives the structures, bond lengths and charges. The other functionals' energies are single points on those structures, with hybrids only where the slab has a gap. A lower pose or path may exist, and only a few sorts of first reaction were searched. On a layer those were up to three sorts at what is left of the surface, and one attack on the inhibitor.", "known_errors": "Such calculations failed our test of whether they predict a measured selectivity. A kinetic rule, which we fixed beforehand, turned their energies into a call of growth on one surface, on the other, or with no selectivity. It was right for 22 of 50 published cases (44%), where always saying “no selectivity” is right for 25. Of the 25 selective cases it got 6 and had 3 backwards, and it called 9 of the other 25 selective. Where all the functionals agreed it was right for 19 of 38. On 24 further cases it got 11, as does that same guess. This tests the slabs, the energies and that rule together, and says nothing of any one energy's accuracy. The simpler comparisons of rates that are given here weren't tested themselves, and neither they nor the methods' agreement should be read as a forecast of whether or where a film grows. Each surface is one small, ideal patch, which is taken to stay as it is. A rate is that of the most reactive site that was found, however scarce, so a face with few such sites can seem as reactive as one with many. Steps, grain boundaries, dirt, later reactions, the precursor's decomposition in the gas and the growth of nuclei are left out, so a ratio of first steps' rates isn't a film's selectivity. This method's transition states missed our check against measurements: r²SCAN+rVV10 put 18 of 19, mostly of small molecules on silicon and metals, lower against the gas than experiments do, and was off by 0.38 eV on average (76% of their mean size, or 3.7 decades in a rate at 250 °C), and rev-vdW-DF2 by 0.30 eV (59%). A second check judged r²SCAN+rVV10's mean errors by pass marks that we fixed beforehand. Its measurements are mostly of small molecules, and its desorptions mostly of weakly bound ones, near 200 K. The 55 free-energy barriers to desorption from metals were 22% off, mostly too high, which passes, but is no better than guessing one value for all (rev-vdW-DF2 was 30% off, mostly too low, and misses). Without Au and Ag r²SCAN+rVV10's error is 32%, which would miss. The 31 on bare oxides and graphite were 18% off, which passes (rev-vdW-DF2 was 29% off, and misses). The 20 prefactors of desorption were 1.5 decades off, mostly too high, which only just passes, but is no better than guessing one value for all. The 16 free-energy barriers to a first reaction on metals were 26% off, mostly too low, which misses (rev-vdW-DF2 was 26% off, mostly too low, and misses). The 14 free-energy barriers to a layer's decomposition on metals were 51% off, mostly too high, which misses, and is no better than guessing one value for all (rev-vdW-DF2 was 50% off, and misses). The worst was four times too high, in a perfect layer that left its fragments no free site, and 3 more layers gave no value. The 10 chances that a precursor reacts at a collision were 4.2 decades off, too high in 8, which misses, and is no better than guessing one value for all (rev-vdW-DF2 was 4.0 decades off, too high in 8, and misses). About half of those references are our estimates from the dose that saturates a face, whereas the calculation is for its best site. The 12 chances that H₂ or CH₄ reacts at a collision with a metal were 1.6 decades off, too high in 12, which passes (rev-vdW-DF2 was 1.0 decades off, too high in 10, and passes). The 43 full layers' densities were 27% off, which misses. On metals the outcome was right for 42 of 43 molecules that react on heating, and 18 of 27 that leave whole, which misses. Another 5 of its slowest cases hadn't ended. No rate was checked for a precursor of Mo, Ru or Hf, on a native oxide, or for any precursor on a layer. The SiO₂ slab isn't in its lowest form. The values here count from the slab as it was prepared, unless they say otherwise.", "definitions": "Energies are electronic ones, in eV, with no zero-point term. A binding energy, a top and a reaction energy count from the surface and the molecule apart, and are negative where they lie lower. A reaction's top is its highest saddle, or what stands in for one, and its products may lie higher still. Its barrier is that top above the whole molecule's bound state, as it's given. No barrier was searched between that state and the gas or a path's start, so the desorption barrier is taken as the binding's size. A reaction's values are those of the site where its path was followed, and its product may lie lower at another. A table of the fastest reaction's rates takes each method's own fastest at each temperature. But on a layer each reaction's way in from the gas was followed too, and gives the top where it's the harder step. A layer's loss counts from the intact layer, with any co-reactant apart. It's that of one of the better-held molecules, so a weaker one may go sooner, and the last ones later. A method that has no value for it is given r²SCAN+rVV10's in the fates. Those and the uptakes are a freshly dosed layer's, before any co-reactant. A star marks what is bound to the surface, and ·H a molecule or ligand that has taken up a hydrogen.", "rates": {"about": "Rates are by transition-state theory, from each named method's energies on r²SCAN+rVV10's structures, with a value for each temperature. The spread is the range of the methods' logarithms. rev-vdW-DF2 and optB88-vdW are close kin, so their agreement shows little. Gases are ideal, with their translation, rigid rotation, symmetry number and spin. Calculated vibrations are r²SCAN+rVV10's harmonic ones, of the whole molecule and of the surface's light atoms that it engages. A small imaginary one counts as real, and any under 50 cm⁻¹ is raised to that. Estimated vibrations come from a rule of ours, which turns a gas's rigid motions into soft vibrations and is fitted to calculated ones, so their prefactors are only typical ones. On 919 calculated states, most of them outside that fit, it misses the free energy's thermal part by 12% on average (about 13-fold in a rate at 280 °C), and by far more with bulky ligands, so it's shifted to match a like calculated state where there is one. For a bulky precursor that is bonded or reacting on an insulator's layer, that shift instead comes from fits of ours to how tightly its structure is held, made on about 4,000 calculated states. With each face left out in turn, they miss those states' thermal part by 5% on average (about threefold in a rate at 250 °C). They're less sure in the most crowded states, and at a top that is no saddle. On a conductor's layer the same fits are used, and are less sure, since they were made on insulators. They're corrected there by half of their mean miss on the clean face, for that precursor or else for others. Every site is taken to cover 0.2 nm², to match the calculated one, to ignore its neighbours and to trap each molecule that strikes it while it's empty. Desorption follows from that by detailed balance. “At once” marks a constant over kT/h, about 10¹³ s⁻¹, where this theory fails and no spread is given. A reaction's rate is how fast an unreacted site is converted for good, if that were its only reaction. A product can fall back until its by-product leaves, or until a further step uses it up, which is assumed to take a second. Only the time that a site spends unreacted is counted, so a rate can exceed that step's. A layer's group that leaves as a molecule counts as lost only once it's in the gas. An H atom that splits off an arriving molecule on a metal is assumed not to return. The rate includes the wait for a molecule, so it can't exceed the collisions, and methods that all reach that limit may still differ on the barrier. Tunnelling, other conformers and a weakly bound molecule's free gliding are left out, so the spread isn't the whole error. These are single steps on an ideal face, and not rates of growth.", "celsius": [150, 250, 350], "pressures_Pa": {"precursor": 10, "inhibitor": 100, "co-reactant": 100}}, "surfaces": {"Ru(0001)": {"is": "bare Ru(0001)", "work_function_eV": {"r²SCAN+rVV10": 5.15}}, "SiO₂": {"is": "amorphous SiO₂ with 4.1 OH per nm²", "note": "This is one patch of 1.5 nm² of one glass, whose sites differ from each other and from other patches'. It has strained small rings, and hollows about 5 Å deep.", "slab's_band_edges_from_the_vacuum_eV": {"r²SCAN+rVV10": {"highest_filled": -8.15, "lowest_empty": -1.93}, "HSE06-D3(BJ)": {"highest_filled": -9.09, "lowest_empty": -1.75}}}}, "precursor_on_the_clean_surfaces": {"Ru(0001)": {"cell": "1.01 nm², 64 atoms before the gas, 3×3 k-points and 510 eV", "whole_molecule": {"held_by": "4 bonds between its Ta and the face's Ru, 3 bonds between its N and the face's Ru and 1 bond between its C and the face's Ru", "shortest_distances_Å": {"its Ta to the face's Ru": 2.73, "its N to the face's Ru": 2.18, "its C to the face's Ru": 2.44}, "its_most_stretched_bond": "Ta–N, by 14%", "bader_charge_of_the_bound_molecule_e": -0.26, "binding_energy_eV": {"r²SCAN+rVV10": -2.4, "rev-vdW-DF2": -1.68, "optB88-vdW": -1.6, "spread": "0.80 eV (33%)"}, "vibrations": "calculated", "desorption": {"log10_prefactor_per_second_at_250_C": 23.2, "log10_rate_constant_per_second": {"r²SCAN+rVV10": [-5.7, -0.2, 3.5], "rev-vdW-DF2": [2.9, 6.8, 9.4], "optB88-vdW": [3.8, 7.5, 10.0], "spread": [9.5, 7.7, 6.5]}}}, "fastest_reaction_by_r²SCAN+rVV10_at_250_C": {"equation": "Ta(NMe₂)₅ → C₁₀H₂₉N₅Ta* + H*, by C–H scission", "doubts": ["Some of these results are doubtful; see the notes after them."], "sort": "scission of one of its C–H bonds", "lengths_at_its_top_Å": {"C–H, parting": 1.49}, "bader_charge_of_the_gas's_atoms_at_its_end_e": -0.72, "vibrations": "calculated and estimated", "log10_prefactor_per_second_at_250_C": 13.1, "notes_on_the_results": {"doubts": ["Its reaction energy is that of a lower form of the product, to which no way was calculated."]}}, "other_reactions": [{"equation": "Ta(NMe₂)₅ → Ta(NMe₂)₄* + NMe₂*", "doubts": ["Some of these results are doubtful; see the notes after them."], "notes_on_the_results": {"doubts": ["On its path the molecule comes near its periodic image, so the values include that contact."]}}]}, "SiO₂": {"cell": "1.45 nm², 101 atoms before the gas, 1×1 k-points and 540 eV", "whole_molecule": {"held_by": "2 hydrogen bonds between its N and the face's H", "shortest_distances_Å": {"its N to the face's H": 1.66}, "its_most_stretched_bond": "Ta–N, by 6%", "bader_charge_of_the_bound_molecule_e": 0.17, "binding_energy_eV": {"r²SCAN+rVV10": -1.24, "rev-vdW-DF2": -1.12, "optB88-vdW": -1.49, "HSE06-D3(BJ)": -1.28, "ωB97M-V": -1.2, "spread": "0.37 eV (30%)"}, "vibrations": "calculated", "desorption": {"log10_prefactor_per_second_at_250_C": 19.8, "log10_rate_constant_per_second": {"r²SCAN+rVV10": [5.8, 8.5, 10.3], "rev-vdW-DF2": [7.3, 9.7, 11.3], "optB88-vdW": [2.9, 6.1, 8.3], "HSE06-D3(BJ)": [5.3, 8.1, 10.0], "ωB97M-V": [6.3, 8.9, 10.6], "spread": [4.4, 3.6, 3.0]}}}, "fastest_reaction_by_r²SCAN+rVV10_at_250_C": {"equation": "O–H* + Ta(NMe₂)₅ → O–Ta(NMe₂)₄* + HNMe₂", "doubts": ["Some of these results are doubtful; see the notes after them."], "sort": "exchange of its NMe₂ with the face's O–H", "lengths_at_its_top_Å": {"O–H, parting": 1.13, "H–N, forming": 1.36, "Ta–O, forming": 3.22}, "reaction_energy_with_the_by_product_in_the_gas_eV": {"r²SCAN+rVV10": -1.57, "rev-vdW-DF2": -1.45, "optB88-vdW": -1.75, "HSE06-D3(BJ)": -1.73, "ωB97M-V": -1.64, "spread": "0.30 eV (19%)"}, "vibrations": "calculated", "log10_prefactor_per_second_at_250_C": 12.9, "notes_on_the_results": {"doubts": ["Another proposed path, which might be lower, came to nothing in DFT."]}}}}, "inhibitor_on_the_clean_surfaces": {"Ru(0001)": {"cell": "1.01 nm², 64 atoms before the gas, 3×3 k-points and 510 eV", "whole_molecule": {"held_by": "2 bonds between its S and the face's Ru", "shortest_distances_Å": {"its S to the face's Ru": 2.3}, "bader_charge_of_the_bound_molecule_e": -0.01, "binding_energy_eV": {"r²SCAN+rVV10": -2.08, "rev-vdW-DF2": -1.77, "optB88-vdW": -1.71, "spread": "0.37 eV (18%)"}, "vibrations": "calculated", "desorption": {"log10_prefactor_per_second_at_250_C": 18.3, "log10_rate_constant_per_second": {"r²SCAN+rVV10": [-5.8, -1.2, 1.9], "rev-vdW-DF2": [-2.1, 1.8, 4.5], "optB88-vdW": [-1.4, 2.4, 4.9], "spread": [4.4, 3.6, 3.0]}}}, "fastest_reaction_by_r²SCAN+rVV10_at_250_C": {"equation": "BuSH → SBu* + H*, by S–H scission", "sort": "scission of its S–H bond", "lengths_at_its_top_Å": {"S–H, parting": 1.4}, "bader_charge_of_the_gas's_atoms_at_its_end_e": -0.54, "vibrations": "calculated", "log10_prefactor_per_second_at_250_C": 12.3}, "other_reactions": [{"equation": "BuSH → C₄H₉S* + H*, by C–H scission", "doubts": ["Some of these results are doubtful; see the notes after them."], "notes_on_the_results": {"doubts": ["Its reaction energy is that of a lower form of the product, to which no way was calculated."]}}]}, "SiO₂": {"cell": "1.45 nm², 101 atoms before the gas, 1×1 k-points and 540 eV", "whole_molecule": {"held_by": "2 hydrogen bonds between its S and the face's H", "shortest_distances_Å": {"its S to the face's H": 2.17}, "bader_charge_of_the_bound_molecule_e": 0.09, "binding_energy_eV": {"r²SCAN+rVV10": -0.94, "rev-vdW-DF2": -0.9, "optB88-vdW": -1.14, "HSE06-D3(BJ)": -1.03, "ωB97M-V": -0.94, "spread": "0.24 eV (26%)"}, "vibrations": "calculated", "desorption": {"log10_prefactor_per_second_at_250_C": 17.4, "log10_rate_constant_per_second": {"r²SCAN+rVV10": [7.6, 9.5, 10.8], "rev-vdW-DF2": [8.1, 9.9, 11.1], "optB88-vdW": [5.2, 7.5, 9.1], "HSE06-D3(BJ)": [6.5, 8.6, 10.0], "ωB97M-V": [7.6, 9.5, 10.8], "spread": [2.9, 2.4, 2.0]}}}, "fastest_reaction_by_r²SCAN+rVV10_at_250_C": {"equation": "OH* + BuSH → SBu* + H₂O", "sort": "condensation of its S–H with the face's O–H group", "lengths_at_its_top_Å": {"S–H, parting": 1.68, "Si–O, parting": 1.74, "H–O, forming": 1.16, "Si–S, forming": 2.47}, "desorption_barrier_of_the_by_product_eV": {"r²SCAN+rVV10": 0.2, "rev-vdW-DF2": 0.06, "optB88-vdW": 0.13, "HSE06-D3(BJ)": 0.06, "ωB97M-V": 0.17, "spread": "0.14 eV (70%)"}, "vibrations": "calculated", "log10_prefactor_per_second_at_250_C": 11.9}, "other_reactions": [{"equation": "BuSH → SBu* + H*, by S–H scission, opening one of the face's Si–O bonds", "notes_on_the_results": {"doubts": ["At 250 °C its product mostly falls back.", "A path with a saddle 0.12 eV lower was passed over, for its poorer product or its other stages."]}}]}}, "inhibitor_layers": {"Ru(0001)": {"form": "a layer of C₄H₉S from BuSH, held by S–Ru bonds (BuSH → C₄H₉S* + ½ H₂)", "molecules_in_the_cell": 9, "molecules_per_nm2": 5.7, "height_Å": 7.7, "bonds_to_the_face": {"S–Ru": {"for_each_molecule": 2.8, "mean_Å": 2.37}}, "share_of_the_face_hidden_from_above": 0.99, "widest_opening_from_above_Å": 0.2, "widest_opening_with_one_missing_Å": 2.3, "energy_of_adding_the_first_eV": {"r²SCAN+rVV10": -2.93, "rev-vdW-DF2": -2.64, "optB88-vdW": -2.6, "spread": "0.33 eV (11%)"}, "loss_by_heat": {"equation": "C₄H₉S* → C₄H₉* + S*", "doubts": ["Some of these results are doubtful; see the notes after them."], "reaction_energy_eV": {"r²SCAN+rVV10": 0.16, "rev-vdW-DF2": 0.11, "optB88-vdW": 0.09, "spread": "0.07 eV (44%)"}, "vibrations": "calculated and estimated", "log10_rate_of_crossing_its_top_per_molecule_per_second": {"r²SCAN+rVV10": [4.7, 6.3, 7.4], "rev-vdW-DF2": [5.4, 6.8, 7.8], "optB88-vdW": [5.0, 6.5, 7.6], "spread": [0.7, 0.5, 0.4]}, "notes_on_the_results": {"doubts": ["By r²SCAN+rVV10 at 250 °C its product mostly falls back, so its rate of crossing is an upper limit on its decomposing by this path.", "In C₄H₉S* → C₄H₉* + S* nothing was followed to the gas. Its products were reached by no joined path, and may still lie far above their lowest places. So the molecule may decompose nearly as fast as it crosses that top.", "Its reaction energy is that of a lower form of the product, to which no way was calculated.", "The layer is crowded, in that its weakest molecule gains 1.0 eV less than a lone one in r²SCAN+rVV10. Any one molecule's loss can relieve that, so a fast loss may only thin the layer.", "Some states of C₄H₉S* → C₄H₈ + SH* were found at another of the layer's molecules than its first path, so the atoms that are listed for those may be a bystander's."]}}, "loss_by_NH₃": {"equation": "C₄H₉S* + NH₃ → BuSH + NH₂*", "doubts": ["Some of these results are doubtful; see the notes after them."], "reaction_energy_with_the_by_product_in_the_gas_eV": {"r²SCAN+rVV10": 1.81, "rev-vdW-DF2": 1.71, "optB88-vdW": 1.83, "spread": "0.12 eV (7%)"}, "vibrations": "calculated", "log10_rate_per_molecule_per_second": {"r²SCAN+rVV10": [-12.9, -9.7, -7.8], "rev-vdW-DF2": [-13.2, -10.3, -8.4], "optB88-vdW": [-13.4, -10.2, -8.2], "spread": [0.5, 0.6, 0.6]}, "notes_on_the_results": {"doubts": ["A stretch of its way has no located saddle, and a higher one may lie there.", "This is of NH₃'s binding. The face has rearranged under the bound molecule, in that 1 of its Ru–S bonds parted. The binding includes that, and no barrier to it was searched for.", "The layer is crowded, in that its weakest molecule gains 1.0 eV less than a lone one in r²SCAN+rVV10. Any one molecule's loss can relieve that, so a fast loss may only thin the layer."]}}}, "SiO₂": {"form": "a layer of C₄H₉S from BuSH, held by S–Si bonds, in place of some of the face's OH (BuSH + OH* → C₄H₉S* + H₂O)", "molecules_in_the_cell": 5, "molecules_per_nm2": 3.4, "height_Å": 3.5, "bonds_to_the_face": {"S–Si": {"for_each_molecule": 1.0, "mean_Å": 2.11}}, "share_of_the_face_hidden_from_above": 0.94, "widest_opening_from_above_Å": 1.6, "widest_opening_with_one_missing_Å": 2.4, "face's_protons_left_in_the_cell": {"O–H": 1}, "energy_of_adding_the_first_eV": {"r²SCAN+rVV10": 0.24, "rev-vdW-DF2": 0.19, "optB88-vdW": 0.06, "HSE06-D3(BJ)": 0.06, "ωB97M-V": 0.2, "spread": "0.18 eV (75%)"}, "notes_on_the_results": {"doubts": ["By r²SCAN+rVV10 this form wouldn't be taken up in 100 s at 100 Pa and then stay for a second, between 100 and 300 °C, so the layer may not form.", "At 200 °C, with the inhibitor at 100 Pa and what it gives off at 0.1 Pa, this layer's free energy is about 1.7 eV a cell above that of the clean face, by r²SCAN+rVV10 and a lone molecule's thermal terms. So it would fill only with more of the inhibitor, or less of that gas."]}}}, "precursor_on_a_full_layer": {"Ru(0001)": {"note": "These take the layer as given, though r²SCAN+rVV10 doesn't show it to stay at 150 or 250 or 350 °C.", "whole_molecule": {"held_by": "no bond or hydrogen bond, going by distances", "shortest_distances_Å": {"its Ta to an inhibitor's H": 3.14}, "height_of_its_Ta_above_the_undisturbed_layer's_highest_heavy_atom_Å": 3.8, "bader_charge_of_the_bound_molecule_e": 0.02, "binding_energy_eV": {"r²SCAN+rVV10": -0.69, "rev-vdW-DF2": -0.57, "optB88-vdW": -0.89, "spread": "0.32 eV (46%)"}, "vibrations": "estimated", "desorption": {"log10_rate_constant_per_second": {"r²SCAN+rVV10": [12.8, "at once", "at once"], "rev-vdW-DF2": ["at once", "at once", "at once"], "optB88-vdW": [10.4, 12.2, "at once"]}}}}, "SiO₂": "It wasn't calculated, since this layer isn't shown to stay at any of these temperatures, by any of the methods."}, "precursor_on_a_layer_with_one_molecule_missing": {"Ru(0001)": {"note": "These take the layer as given, though r²SCAN+rVV10 doesn't show it to stay at 150 or 250 or 350 °C.", "whole_molecule": {"held_by": "no bond or hydrogen bond, going by distances", "shortest_distances_Å": {"its Ta to an inhibitor's H": 3.35}, "height_of_its_Ta_above_the_undisturbed_layer's_highest_heavy_atom_Å": 3.0, "bader_charge_of_the_bound_molecule_e": 0.01, "binding_energy_eV": {"r²SCAN+rVV10": -0.69, "rev-vdW-DF2": -0.61, "optB88-vdW": -0.97, "spread": "0.36 eV (52%)"}, "vibrations": "estimated", "desorption": {"log10_rate_constant_per_second": {"r²SCAN+rVV10": [12.7, "at once", "at once"], "rev-vdW-DF2": ["at once", "at once", "at once"], "optB88-vdW": [9.4, 11.4, 12.7]}}}}, "SiO₂": "It wasn't calculated, since this layer isn't shown to stay at any of these temperatures, by any of the methods."}, "comparison": {"about": "These are calculated steps on ideal slabs, and no forecast of whether or where a film grows, even where the methods agree. A rule that we built on such steps called 22 of 50 published cases of selective deposition rightly (44%), where always saying “no selectivity” gets 25. What follows comes from the same states as the rates above. The precursor's uptake is how often an empty site gains it for at least a second. Where the bound molecule stays that long, every collision is assumed to count, less any that a calculated saddle before that state turns back. Otherwise it's the collisions times the chance of its likeliest reaction that leaves its central atom there. It has a range where a product can fall back or carry that atom off, or where the whole molecule, if it ignored its neighbours, would fill most sites but leaves within a second, as the further step that uses that state up takes a second or no time. Where r²SCAN+rVV10 has a by-product leave within that second, its calculated exit is the further step, and gives no range. By our own criterion the inhibitor stays where a lone molecule takes the layer's form within 100 s at 100 Pa, and then can't return to the gas within a second. A form that loses an H to a metal, or an acidic one to a bare metallic nitride's N or a metal's adsorbed O (whose hop to the metal is assumed), stays instead unless it's over 0.2 eV uphill in free energy, with that H adsorbed or gone as H₂ at 0.1 Pa, and always where we lack the H's energy. The layer is then taken to be complete, unless heat removes one of its molecules, or takes one over the top of a scission on a metal (other than a β hydrogen's), within a second, which may only thin it, and the precursor then has no rate. Nor has it where a form that wouldn't last crosses such a top, or loses one of two fragments other than H, sooner than it returns to the gas. Otherwise, where no form stays the surface is taken to be clean, though a few molecules may still break there, and where only another form does, whose layer wasn't calculated, the precursor has no rate. A layer is full by our own cut-off on what a further molecule gains, and a missing molecule's site is as it was before the inhibitor came. Further bonds, cross-links and reactions of a molecule's leftover ligands are left out, and only a few sorts of loss were searched. A form that has given off a by-product is assumed not to return, though on a hydroxylated oxide it might, by taking a neighbouring OH's proton.", "the_inhibitor's_fate": {"Ru(0001)": {"r²SCAN+rVV10": ["thins or decomposes", "thins or decomposes", "thins or decomposes"], "rev-vdW-DF2": ["thins or decomposes", "thins or decomposes", "thins or decomposes"], "optB88-vdW": ["thins or decomposes", "thins or decomposes", "thins or decomposes"]}, "SiO₂": {"r²SCAN+rVV10": ["reacts too slowly to stay", "reacts too slowly to stay", "reacts too slowly to stay"], "rev-vdW-DF2": ["reacts too slowly to stay", "reacts too slowly to stay", "reacts too slowly to stay"], "optB88-vdW": ["reacts too slowly to stay", "reacts too slowly to stay", "reacts too slowly to stay"], "HSE06-D3(BJ)": ["reacts too slowly to stay", "reacts too slowly to stay", "reacts too slowly to stay"], "ωB97M-V": ["reacts too slowly to stay", "reacts too slowly to stay", "reacts too slowly to stay"]}}, "log10_of_the_precursor's_uptake_on_Ru(0001)_over_that_on_SiO₂": {"without the inhibitor": {"r²SCAN+rVV10": [0.0, 0.0, 0.0], "rev-vdW-DF2": [0.0, 0.0, 0.0], "optB88-vdW": [0.0, 0.0, 0.0], "spread": [0.0, 0.0, 0.0]}}, "at_250_C": {"the inhibitor": "By r²SCAN+rVV10, on Ru(0001) the inhibitor thins or decomposes, and on SiO₂ it reacts too slowly to stay. On Ru(0001) heat breaks up a better-held molecule of the layer in very roughly 10^-6 s (C₄H₉S* → C₄H₉* + S*, +0.2 eV), though its fragments may rejoin. What that leaves can differ from the calculated gap.", "without the inhibitor": "By r²SCAN+rVV10, on Ru(0001) the precursor binds by 2.4 eV and stays, and is assumed to be taken up at every collision, which is an upper limit, as any barrier on its way in is left out. On SiO₂ the precursor is taken up by reacting (O–H* + Ta(NMe₂)₅ → O–Ta(NMe₂)₄* + HNMe₂), at about 10^4 s⁻¹. Its calculated uptake is within tenfold on the two by all 3 methods. It's over 1 s⁻¹ on both by all 3 methods."}}, "run_times": {"about": "Measured hours of all the calculations that this pair draws on, most of which other records share. A card is a GPU.", "programs": ["dft", "dft", "PET-MAD-S 1.6.0", "dft-python", "simple-dftd3 1.7"], "r²SCAN+rVV10": {"core_hours": 2400.49}, "rev-vdW-DF2": {"core_hours": 244.07}, "optB88-vdW": {"core_hours": 254.28}, "HSE06-D3(BJ)": {"core_hours": 6.88, "card_hours": 0.09}, "ωB97M-V": {"core_hours": 12.23, "card_hours": 0.15}, "searches, and other runs": {"core_hours": 866.72, "card_hours": 0.25}}}